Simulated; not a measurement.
{"formula": "KPaBr5", "space_group": "C2/c", "property": "refractive index and optical absorption", "method": {"name": "r²SCAN+rVV10 by independent particles, moved to HSE06's gap, without excitons, local fields, phonons or spin–orbit coupling", "program": "dft", "known_error": "We have no test on magnets, and in our tests on 54 other crystals with direct gaps over 1.2 eV, it missed the refractive index measured below the gap by 3% on average."}, "notes": ["Spin–orbit coupling, which is left out, splits a partly filled f shell, and may change the gap and this spectrum markedly.", "The onsets share the error of HSE06's gap. We have no test on such magnets, and in our tests on four magnetic dioxides of actinides HSE06 missed the measured gap by 0.3 eV on average.", "Coordinates of k are in the reciprocal axes of the conventional cell.", "The remaining notes are on the crystal's structure and ground state.", "Few compounds of Pa have been made, so a missing competing phase is likelier than usual.", "A partly filled 5f shell has several states in r²SCAN, and a calculation can end in one that is up to 0.1 eV per atom above the lowest, with another gap and another ranking of the magnetic orders.", "r²SCAN puts the filled 5f levels of protactinium too high and the empty ones too low, so the real gap may be much wider than r²SCAN's, as it was by 1.5 to 2 eV in our tests of three dioxides.", "With spin–orbit coupling a gap in r²SCAN+rVV10 is usually too narrow, so it needn't be nearer the real one than the gap without.", "r²SCAN+rVV10 can choose the wrong magnetic order, or give one to a crystal that really has none."], "caution": "Some of these results are doubtful; see the notes after them.", "values": {"refractive_index_at_long_wavelengths": 1.76, "electronic_permittivity": 3.09, "refractive_index_at_589_nm": 1.79, "refractive_index_at_589_nm_by_polarisation": {"at 16° from c": 1.75, "along b": 1.8, "at 40° from a": 1.81}, "birefringence_at_long_wavelengths": 0.059, "birefringence_at_589_nm": 0.064, "abbe_number": 35, "onset_of_direct_absorption_at_1_per_μm_eV": 4.44, "onset_above_band_gap_eV": 1.21, "onset_of_direct_absorption_at_10_per_μm_eV": 5.78, "direct_absorption_at_589_nm_per_μm": 0, "efficiency_of_an_ideal_solar_cell_0.5_μm_thick_by_direct_absorption_percent": 0.2}, "structure": {"cell": {"a": 12.323, "b": 7.869, "c": 11.523, "beta": 114.29}, "sites": [["K", "4e", 0, 0.4907, 0.25], ["Pa", "4a", 0, 0, 0], ["Br", "4e", 0, 0.057, 0.25], ["Br", "8f", 0.1094, 0.3135, 1.0248], ["Br", "8f", 0.2148, 0.1576, 0.626]], "relaxed_in": "r²SCAN+rVV10", "starting_structure": "a calculated one from the Alexandria database"}, "ground_state": {"method": "r²SCAN+rVV10", "program": "dft", "energy_above_hull_meV_per_atom": 67, "magnetic_order": "antiferromagnetic"}, "notes_on_the_results": {"notes": ["Every transition is moved up by 2.14 eV, which makes the least direct gap 3.23 eV, as in HSE06. That is also its band gap.", "The transition across r²SCAN+rVV10's least direct gap, at the zone-boundary point k = (1, 0, −0.5), is forbidden or nearly so: its Kane energy 2|p|²/m is under 0.01 eV. No transition at that point up to 3.0 eV higher has a mean Kane energy of 1 eV.", "Direct absorption that is under 1 per μm, but can still matter in a thick piece, begins at the least direct gap of 3.23 eV.", "Some polarisation reaches 1 per μm at 4.43 eV, and each has done so by 5.00 eV. But they don't all reach it at once until 5.30 eV.", "Up to 10 eV, the mean ε₂, smoothed by 0.1 eV, has peaks of 4.3 at 8.1 eV and 2.3 at 9.3 eV.", "The shift exceeds the gap that it corrects, so the strength of the absorption near the edge is uncertain. Where that absorption is strong, the index is uncertain too, even at long wavelengths. In a magnet one shift for all transitions is crude, and those within an ion's own shell, which colour many such crystals, are missing. With Pa, spin–orbit coupling could lower the edge by anything from almost nothing to about 1.2 eV, and no value from this spectrum is corrected for that. If p, d or f levels of Pa form a band edge, spin–orbit coupling mixes them, which can brighten a weak or forbidden transition, though not one that parity forbids, and can shrink the spread between polarisations. r²SCAN+rVV10 misplaces the f levels of Pa, so the transitions from or to them are unreliable.", "The remaining notes are on the crystal's structure and ground state.", "The crystal's relaxation moved far from the starting structure.", "The ground state's moments on protactinium are the spins alone, without the orbital moments that spin–orbit coupling brings. The real moments on protactinium, and their order, may be quite different, or they may vanish."]}, "run_times": {"this_property": ["HSE06 single point with band energies, 2 runs (14 atoms, 15 k-points, spin-polarised): 15 min (bands at 7 k-points) and 15 min (bands at 10 k-points) on 16 vCPUs (Intel Xeon).", "PBEsol+U single point, 2 runs (14 atoms, 9 k-points, spin-polarised): 27 to 55 s each on 4 vCPUs (Intel Xeon).", "PBEsol+U search for the lowest filling of the orbitals (14 atoms, 9 k-points, spin-polarised, light settings): 84 s on 4 vCPUs (Intel Xeon).", "r²SCAN+rVV10 single point with independent-particle optics, 2 runs (14 atoms, 75 k-points, spin-polarised): 82 s (1 k-point for the optics, 48 empty bands) and 19 min (111 empty bands, k·p interpolation between the k-points) on 16 vCPUs.", "Together these used 14 vCPU-hours."]}}